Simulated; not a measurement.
{"material": "I4/mmm Pt₂Si(112) on R-3c LaCuO₃(01-12)", "family": "joints between two conductors", "design": {"substrate": "LaCuO3", "film": "Pt2Si", "fit": 1}, "method": "One abrupt interface between two stoichiometric slabs in vacuum, at 0 K, with the film strained to the substrate. Indices are on the axes of each space group's standard setting. Each crystal was relaxed beforehand in r²SCAN+rVV10 in VASP. The learned potential PET-MAD ranked its faces and endings, and with D3 chose the arrangement, and but for magnetic metals and some other magnets set the film's thinning and inner displacements and each slab's far face, which DFT holds as they are. r²SCAN+rVV10 in our DFT code (PAW, 480 eV, dipole correction) relaxed up to 6 Å on each side of the interface, and the same atoms of each slab alone, for up to three pairs of endings. The values are those of the pair with the highest work of separation less the cost of its two cuts, which is the potential's less what the bare slabs gain in DFT.", "check_against_measurements": {"summary": "The works were compared with published values for 30 pairs. The 6 pairs of solid elements, whose values rest on estimated surface energies, were 0.27 J/m² off (root mean square), but the 24 of a metal on a carbide, nitride or boride, mostly measured as liquid drops and then raised by 28% (the median by which the solid metals' calculated surface energies exceed their liquids' measured surface tensions), were 1.3 J/m² too high on average, and their differences hardly beat predicting none (1.15 against 1.26 J/m²). The work functions of 41 faces, nearly all of elements, were 0.31 eV off, and 0.11 eV too low on average. Works between other compounds, and the distance, are unchecked. About a fifth of the library was added after this comparison: most of its magnets, ordered alloys and semimetals, every crystal of over 24 atoms, and those with Pr, Nd or a noble gas.", "properties": {"work of separation": {"bar": "missed, with an error in a change of 1.18 J/m², against a bar of 0.45 and 1.44 for predicting no change", "least_change_taken_as_resolved": "1.45 J/m²"}, "contact potential": {"bar": "missed, with an error in a change of 0.41 eV, against a bar of 0.30 and 0.82 for predicting no change", "least_change_taken_as_resolved": "0.45 eV"}}}, "warnings": ["Nothing tests how far the two crystals would react in time, or whether this interface could be grown. Other faces, endings or oxygen contents can give very different values."], "caution": "Some of these results are doubtful; see the notes after them.", "substrate": {"formula": "LaCuO3", "space_group": "R-3c", "lattice_lengths_A": [5.47, 5.47, 13.144], "face": "(01-12)", "cells_in_the_ending": 1, "outer_planes_before_relaxing": "Cu₂O₂, O₂ at 0.4 Å, La₂O₂ at 2.1 Å", "on_the_relaxed_bare_face": "each element's outermost atom lies at a depth of 0.0 Å for Cu, 0.2 Å for O and 1.8 Å for La", "bare_work_function_eV": 6.39}, "film": {"formula": "Pt2Si", "space_group": "I4/mmm", "lattice_lengths_A": [3.938, 3.938, 5.954], "face": "(112)", "cells_in_the_ending": 1, "outer_planes_before_relaxing": "Pt₂Si, Pt₂Si at 2.0 Å", "on_the_relaxed_bare_face": "each element's outermost atom lies at a depth of 0.0 Å for Si and 0.1 Å for Pt", "note": "The lattice lengths are the unstrained crystal's, and the bare levels the strained film's.", "bare_work_function_eV": 5.31}, "fit": "4 cells of Pt₂Si(112) on 3 of LaCuO₃(01-12), with [1-10] along [2-1-10], in 88.6 Å² and 162 atoms; the film is strained by −0.6% and −1.8% in the plane and +1.2% along its normal", "values": {"work_of_separation_J_per_m2": 2.84, "shortest_distance_across_A": 1.63, "contact_potential_eV": -1.08}, "standard_errors": {}, "definitions": {"work_of_separation_J_per_m2": "The energy to part the interface into two relaxed slabs, with the film still strained.", "shortest_distance_across_A": "The shortest distance between an atom of the substrate and one of the film.", "contact_potential_eV": "The film's work function less the substrate's, on the bare faces that join."}, "search": ["the learned potential PET-MAD, with D3's dispersion, relaxed 32 placings of 2 pairs of endings, and has a work of separation of 3.05 J/m² for this one", "LaCuO₃ ends, before relaxing and in one cell of its face, in Cu₂O₂, O₂ at 0.4 Å, La₂O₂ at 2.1 Å", "Pt₂Si ends, before relaxing and in one cell of its face, in Pt₂Si, Pt₂Si at 2.0 Å"], "other_endings": ["in the same DFT with LaCuO₃ ending in La₂O₂, Cu₂O₂ at 1.8 Å, O₂ at 2.1 Å, which ranks 1.11 J/m² behind: contact potential +1.96 eV and work of separation 1.71 J/m², with a bare work function of 3.35 eV for LaCuO₃ and Si–O nearest across (its joined cell's furthest atom, of O, moved 0.98 Å; less sure, for the start of a reaction or of mixing)"], "bonding": "shortest distance across 1.63 Å (Si–O, the film's atom first); contacts within 1.17 times their covalent radii and 0.7 Å of both atoms' shortest: Si–O 5.6 per nm² at 1.63–1.70 Å, Pt–O 5.6 per nm² at 2.11–2.26 Å, Pt–Cu 6.8 per nm² at 2.56–2.86 Å", "structure": {"cell_A": [[0.0, 5.47, 0.0], [-16.203, 0.0, 0.0], [0.0, 0.0, 35.84]], "symbols": "La La O O O O Cu Cu O O La La O O O O Cu Cu O O La La O O O O Cu Cu O O La La O O O O Cu Cu O O La La O O O O Cu Cu O O La La O O O O Cu Cu O O La La O O O O Cu Cu O O La La O O O O Cu Cu O O La La O O O O Cu Cu O O Pt Pt Si Pt Pt Si Pt Pt Si Pt Pt Si Pt Pt Si Pt Pt Si Pt Pt Si Pt Pt Si Pt Pt Si Pt Pt Si Pt Pt Si Pt Pt Si Pt Pt Si Pt Pt Si Pt Pt Si Pt Pt Si Pt Pt Si Pt Pt Si Pt Pt Si Pt Pt Si Pt Pt Si Pt Pt Si Pt Pt Si Pt Pt Si", "substrate_atoms": 90, "positions_from_the_learned_potential_A": [[-5.6, 2.62, 7.16], [-8.31, 0.12, 7.15], [-5.43, 0.29, 6.72], [-8.15, 2.45, 6.73], [-9.68, 3.99, 8.63], [-6.97, 4.22, 8.62], [-5.52, 5.45, 8.83], [-8.22, 2.76, 8.83], [-6.76, 1.47, 8.97], [-9.46, 1.27, 8.98], [-8.22, 5.46, 10.87], [-5.52, 2.74, 10.88], [-8.18, 2.99, 10.77], [-5.49, 5.21, 10.77], [-6.89, 1.26, 12.48], [-9.6, 1.42, 12.44], [-8.17, 2.69, 12.7], [-5.48, 5.47, 12.74], [-9.46, 4.13, 12.84], [-6.72, 3.99, 12.91], [-5.49, 2.73, 14.67], [-8.19, 5.35, 14.6], [-5.34, 0.3, 14.78], [-8.13, 2.28, 14.59], [-9.63, 3.82, 16.15], [-6.96, 4.04, 16.15], [-10.69, 5.3, 16.55], [-8.2, 2.64, 16.5], [-6.6, 1.48, 17.05], [-9.07, 0.84, 16.79], [-0.2, 2.62, 7.16], [-2.91, 0.12, 7.15], [-0.03, 0.29, 6.72], [-2.75, 2.45, 6.73], [-4.28, 3.99, 8.63], [-1.57, 4.22, 8.62], [-0.12, 5.45, 8.83], [-2.82, 2.76, 8.83], [-1.36, 1.47, 8.97], [-4.06, 1.27, 8.98], [-2.82, 5.46, 10.87], [-0.12, 2.74, 10.88], [-2.78, 2.99, 10.77], [-0.09, 5.21, 10.77], [-1.54, 1.29, 12.52], [-4.22, 1.45, 12.51], [-2.8, 2.75, 12.74], [-0.09, 0.04, 12.73], [-4.05, 4.2, 12.89], [-1.36, 4.05, 12.93], [-0.06, 2.85, 14.67], [-2.79, 0.06, 14.57], [-0.05, 0.46, 14.66], [-2.86, 2.47, 14.74], [-4.38, 3.8, 16.75], [-1.52, 4.42, 16.22], [-5.61, 5.28, 16.76], [-2.69, 3.0, 16.71], [-1.06, 1.96, 17.19], [-3.32, 1.11, 17.58], [-11.0, 2.62, 7.16], [-13.71, 0.12, 7.15], [-10.83, 0.29, 6.72], [-13.55, 2.45, 6.73], [-15.08, 3.99, 8.63], [-12.37, 4.22, 8.62], [-10.92, 5.45, 8.83], [-13.62, 2.76, 8.83], [-12.16, 1.47, 8.97], [-14.86, 1.27, 8.98], [-13.62, 5.46, 10.87], [-10.92, 2.74, 10.88], [-13.58, 2.99, 10.77], [-10.9, 5.21, 10.77], [-12.31, 1.31, 12.47], [-15.02, 1.46, 12.47], [-13.6, 2.74, 12.71], [-10.88, 5.47, 12.67], [-14.87, 4.2, 12.91], [-12.18, 4.04, 12.83], [-10.91, 2.71, 14.52], [-13.55, 0.0, 14.62], [-10.85, 0.28, 14.55], [-13.49, 2.44, 14.63], [-14.94, 4.05, 16.23], [-12.26, 4.34, 16.29], [-16.19, 5.46, 16.54], [-13.42, 2.91, 16.59], [-11.53, 1.63, 16.87], [-14.52, 1.25, 16.85], [-6.35, 3.01, 29.02], [-6.35, 0.24, 29.01], [-4.32, 4.36, 29.12], [-4.36, 0.26, 27.02], [-4.36, 2.99, 27.02], [-6.39, 1.63, 27.08], [-6.45, 2.99, 25.0], [-6.44, 0.26, 25.0], [-4.42, 4.36, 25.01], [-4.45, 0.26, 22.92], [-4.45, 3.02, 22.9], [-6.47, 1.66, 22.91], [-6.61, 3.07, 20.89], [-6.64, 0.36, 20.87], [-4.58, 4.4, 20.79], [-4.68, 0.72, 19.13], [-5.06, 3.46, 18.71], [-6.81, 1.71, 18.69], [-2.3, 3.01, 29.02], [-2.3, 0.24, 29.01], [-0.27, 4.36, 29.12], [-0.31, 0.26, 27.02], [-0.31, 2.99, 27.02], [-2.34, 1.63, 27.08], [-2.39, 2.99, 25.0], [-2.39, 0.26, 25.0], [-0.37, 4.36, 25.01], [-0.48, 0.18, 22.94], [-0.46, 2.9, 23.08], [-2.46, 1.64, 22.75], [-2.66, 2.82, 20.51], [-2.48, 0.12, 20.78], [-0.62, 4.08, 21.02], [-0.19, 5.35, 19.08], [-0.06, 2.67, 19.11], [-1.96, 1.27, 18.47], [-14.45, 3.01, 29.02], [-14.45, 0.24, 29.01], [-12.43, 4.36, 29.12], [-12.46, 0.26, 27.02], [-12.46, 2.99, 27.02], [-14.49, 1.63, 27.08], [-14.55, 2.99, 25.0], [-14.55, 0.26, 25.0], [-12.52, 4.36, 25.01], [-12.55, 0.27, 23.03], [-12.57, 2.98, 23.03], [-14.63, 1.57, 23.02], [-14.64, 2.99, 21.16], [-14.58, 0.25, 21.05], [-12.61, 4.36, 21.04], [-12.48, 0.09, 19.05], [-12.8, 2.85, 19.16], [-14.48, 1.22, 18.49], [-10.4, 3.01, 29.02], [-10.4, 0.24, 29.01], [-8.37, 4.36, 29.12], [-8.41, 0.26, 27.02], [-8.41, 2.99, 27.02], [-10.44, 1.63, 27.08], [-10.5, 2.99, 25.0], [-10.5, 0.26, 25.0], [-8.47, 4.36, 25.01], [-8.48, 0.28, 22.99], [-8.5, 3.03, 22.95], [-10.51, 1.66, 22.99], [-10.63, 3.01, 21.0], [-10.59, 0.28, 21.07], [-8.61, 4.45, 20.87], [-9.04, 0.33, 18.87], [-8.82, 3.04, 18.95], [-10.84, 1.89, 18.35]], "relaxed_positions_A": [[-5.6, 2.62, 7.16], [-8.31, 0.12, 7.15], [-5.43, 0.29, 6.72], [-8.15, 2.45, 6.73], [-9.68, 3.99, 8.63], [-6.97, 4.22, 8.62], [-5.52, 5.45, 8.83], [-8.22, 2.76, 8.83], [-6.76, 1.47, 8.97], [-9.46, 1.27, 8.98], [-8.22, 5.46, 10.87], [-5.52, 2.74, 10.88], [-8.18, 2.99, 10.77], [-5.49, 5.21, 10.77], [-6.89, 1.25, 12.48], [-9.62, 1.42, 12.5], [-8.15, 2.69, 12.69], [-5.46, 5.48, 12.75], [-9.44, 4.14, 12.84], [-6.7, 4.0, 12.91], [-5.47, 2.75, 14.7], [-8.16, 5.36, 14.61], [-5.33, 0.32, 14.81], [-8.1, 2.31, 14.57], [-9.61, 3.87, 16.12], [-6.96, 4.08, 16.2], [-10.69, 5.39, 16.58], [-8.18, 2.69, 16.51], [-6.63, 1.54, 17.05], [-9.09, 0.94, 16.71], [-0.2, 2.62, 7.16], [-2.91, 0.12, 7.15], [-0.03, 0.29, 6.72], [-2.75, 2.45, 6.73], [-4.28, 3.99, 8.63], [-1.57, 4.22, 8.62], [-0.12, 5.45, 8.83], [-2.82, 2.76, 8.83], [-1.36, 1.47, 8.97], [-4.06, 1.27, 8.98], [-2.82, 5.46, 10.87], [-0.12, 2.74, 10.88], [-2.78, 2.99, 10.77], [-0.09, 5.21, 10.77], [-1.54, 1.28, 12.52], [-4.21, 1.46, 12.52], [-2.78, 2.75, 12.76], [-0.07, 0.04, 12.74], [-4.03, 4.21, 12.91], [-1.34, 4.04, 12.94], [-0.04, 2.85, 14.72], [-2.76, 0.07, 14.6], [-0.04, 0.46, 14.69], [-2.84, 2.46, 14.75], [-4.36, 3.84, 16.76], [-1.5, 4.43, 16.27], [-5.58, 5.34, 16.77], [-2.69, 3.03, 16.76], [-1.11, 1.98, 17.22], [-3.34, 1.06, 17.57], [-11.0, 2.62, 7.16], [-13.71, 0.12, 7.15], [-10.83, 0.29, 6.72], [-13.55, 2.45, 6.73], [-15.08, 3.99, 8.63], [-12.37, 4.22, 8.62], [-10.92, 5.45, 8.83], [-13.62, 2.76, 8.83], [-12.16, 1.47, 8.97], [-14.86, 1.27, 8.98], [-13.62, 5.46, 10.87], [-10.92, 2.74, 10.88], [-13.58, 2.99, 10.77], [-10.9, 5.21, 10.77], [-12.31, 1.3, 12.48], [-15.01, 1.48, 12.5], [-13.58, 2.75, 12.72], [-10.9, 5.45, 12.69], [-14.84, 4.22, 12.95], [-12.16, 4.02, 12.82], [-10.83, 2.67, 14.49], [-13.55, 0.03, 14.69], [-10.97, 0.2, 14.61], [-13.42, 2.49, 14.67], [-14.88, 4.04, 16.26], [-12.36, 4.58, 16.8], [-16.18, 5.46, 16.59], [-13.38, 2.95, 16.68], [-11.55, 1.88, 16.81], [-14.58, 1.24, 16.84], [-6.41, 3.05, 29.0], [-6.41, 0.28, 29.0], [-4.39, 4.4, 29.11], [-4.42, 0.3, 27.01], [-4.42, 3.03, 27.01], [-6.45, 1.67, 27.07], [-6.51, 3.03, 24.99], [-6.51, 0.3, 24.99], [-4.49, 4.4, 25.0], [-4.51, 0.29, 22.92], [-4.49, 3.04, 22.88], [-6.52, 1.7, 22.91], [-6.67, 3.12, 20.88], [-6.67, 0.41, 20.89], [-4.63, 4.41, 20.81], [-4.74, 0.71, 19.12], [-5.04, 3.44, 18.71], [-6.81, 1.75, 18.69], [-2.36, 3.05, 29.0], [-2.36, 0.28, 29.0], [-0.34, 4.4, 29.11], [-0.37, 0.3, 27.01], [-0.37, 3.03, 27.01], [-2.4, 1.67, 27.07], [-2.46, 3.03, 24.99], [-2.46, 0.3, 24.99], [-0.43, 4.4, 25.0], [-0.49, 0.18, 22.9], [-0.52, 2.9, 23.1], [-2.5, 1.64, 22.74], [-2.73, 2.81, 20.48], [-2.54, 0.13, 20.79], [-0.74, 4.02, 21.03], [-0.23, 5.35, 19.14], [-0.08, 2.67, 19.1], [-2.0, 1.25, 18.48], [-14.51, 3.05, 29.0], [-14.51, 0.28, 29.0], [-12.49, 4.4, 29.11], [-12.52, 0.3, 27.01], [-12.52, 3.03, 27.01], [-14.55, 1.67, 27.07], [-14.61, 3.03, 24.99], [-14.61, 0.3, 24.99], [-12.59, 4.4, 25.0], [-12.59, 0.3, 23.02], [-12.61, 3.03, 23.03], [-14.66, 1.6, 23.0], [-14.72, 3.08, 21.19], [-14.52, 0.33, 21.0], [-12.64, 4.36, 21.0], [-12.58, -0.24, 18.82], [-12.77, 2.47, 19.44], [-14.49, 1.14, 18.48], [-10.46, 3.05, 29.0], [-10.46, 0.28, 29.0], [-8.44, 4.4, 29.11], [-8.47, 0.3, 27.01], [-8.47, 3.03, 27.01], [-10.5, 1.67, 27.07], [-10.56, 3.03, 24.99], [-10.56, 0.3, 24.99], [-8.54, 4.4, 25.0], [-8.55, 0.33, 22.97], [-8.54, 3.08, 22.95], [-10.56, 1.68, 22.98], [-10.61, 3.07, 21.05], [-10.7, 0.36, 20.98], [-8.67, 4.55, 20.86], [-9.06, 0.36, 18.8], [-8.84, 3.07, 18.97], [-10.86, 1.94, 18.29]], "largest_force_eV_per_A": 0.115}, "notes_on_the_results": {"warnings": ["The crystals have begun to react or mix, and the values include that. These atoms have lost at least half of their shortest bonds to their own crystal, and are bonded to the other: 1 O of LaCuO₃ (from Cu to Si)."]}, "run_times": ["structure search with the learned potential PET-MAD and D3 (162 atoms): 247 s on 16 vCPUs (Intel Xeon).", "r²SCAN+rVV10 relaxation of a slab in our DFT code, 5 runs (72 to 162 atoms): 123 to 2,139 s each on 16 vCPUs (Intel Xeon).", "r²SCAN+rVV10 single point of a slab in our DFT code, 5 runs (72 to 162 atoms): 138 to 549 s each on 16 vCPUs (Intel Xeon)."]}